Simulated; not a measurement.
{"property": "binding of a point defect to a dislocation", "host": "GaP", "host_structure": "zinc-blende", "dislocation": "perfect 60° dislocation", "burgers_vector": "1/2⟨110⟩, 3.86 Å long", "line": "⟨110⟩", "glide_plane": "{111}", "core": "Ga core", "form": "glide set, with a 5/7 ring and a single period (rings as seen along the line)", "defect": "Al in place of Ga", "series": ["Substitutes for Ga, and its vacancy, at the perfect 60° dislocation (Ga core) in GaP, by defect", "Al in place of Ga at the dislocations of GaP, by dislocation"], "definition": "The defect's energy in the perfect crystal less that at its best place found at the core, each over the same cell without it, so that a positive value means attraction. The defect is defined by the atoms added and removed, and may take any shape. The main value has the Fermi level at the middle of each method's own gap, and on each side the charge that HSE06 makes stable there, among those found. The cores' own bands keep their filling.", "cell": "A periodic cell of 576 atoms, 15.4 Å long along the line, has two straight dislocations of opposite sign. Each lies 19 Å from the nearest other, and the cell was strained to cancel its mean stress, except along the line. They were begun undissociated, and the cell is too small for widely split partials. The two cores are chemically unlike, and can carry opposite charges, which shifts each one's electrostatic potential. One dislocation takes the defect.", "method": "Plane-wave PAW DFT in our DFT code, at 0 K, with no vibrations or spin–orbit coupling. Every run has a cutoff of 330 eV (the middle of its fade, and below the program's default for many elements) and Gaussian smearing of 0.01 eV. r²SCAN relaxed the structures, at its own lattice. The values in HSE06 and a dielectric-dependent r²SCAN hybrid (10.7% exact exchange, which is 1/ε∞ in r²SCAN) are single points on those. Each supercell's energy follows our DFT code's search for lower electronic states, magnetic ones included. The reference is a perfect supercell of 576 atoms with the same length along the line. Forces are under 0.02 eV/Å, at the k-point (¼, ¼, ¼). Charged cells have Kumagai and Oba's correction, with r²SCAN's static permittivity (a mean of 11.4), and the two cells are aligned by the potential at the atoms farthest from the cores. A charge counts only where our own test finds its carriers bound to the defect, and not spread through the cell or along a core. A carrier that only a hybrid's own relaxation would trap is missed.", "search": "At the core the learned potential PET-MAD made 56 relaxations, from unlike sites and from random leaps. At each charge of the main search another learned potential relaxed 33 starts. DFT relaxed 26 structures: the lowest of those and some sites picked for their strain or bonding, and at other charges its own lowest and some with a bond opened. The perfect crystal was searched likewise, with 3 in DFT.", "known_errors": "This kind of calculation missed its small check against measurements. In Si, r²SCAN binds neutral O 44% and neutral B 90% more strongly than measured, and neutral Au 53% more weakly, though measurements average over sites. A weaker check of sites, mostly against images of nitride alloys, passed with 9 of 10: in eight cases in GaN, AlN and diamond (four from one experiment) r²SCAN puts the solute on the observed side of the core, as its size alone would, and in GaN it picks the dislocation that gathers more Al, but not the one that gathers more Mg. Binding energies in other hosts, and the charge levels, are unchecked. In 15 repeats, a cell with 1.8 times the atoms changed r²SCAN's binding by 0.025 eV (3%) on average, and by up to 0.08 eV (20%) for a charged dopant in GaAs. In 5, a longer line changed it by 0.016 eV (1%) on average. In 29 random cases, two searches from different seeds, one twice as wide and neither with exchanges of atoms, gave main values within 0.05 eV in 25. For a vacancy and an interstitial in SiC they differed by 0.6 and 0.7 eV (19 and 66%). In 6 cases the energy at some charge differed by over 0.1 eV, so the other charges and the levels are less sure. On 67 bindings in 14 semiconductors, r²SCAN in VASP differed by 0.024 eV (2%) on average, and at most by 0.18 eV (43%), for Cu in InP. That leaves out five in which VASP ended in another spin state, and those in which it gave no value. In 58 tests of r²SCAN, PBEsol and RPBE on small cells, these settings gave forces within 0.5% of those at 600 eV with the default cores.", "charge": {"at_the_core": 0, "in_the_perfect_crystal": 0}, "binding_energy_eV": {"r²SCAN": 0.04, "HSE06": 0.03, "dielectric-dependent r²SCAN hybrid": 0.04}, "agreement": "At least one is within 0.03 eV of zero, so the sign is unsure. They span 0.01 eV, or 27% of their mean size.", "by_charge": {"+2": {"r²SCAN at the core": "leaves holes in a band", "r²SCAN in the perfect crystal": "leaves holes in a band"}, "0": {"r²SCAN at the core": "4 P at 2.37–2.55 Å, 0.0 μB", "r²SCAN in the perfect crystal": "4 P at 2.36 Å, 0.0 μB", "binding_eV": {"r²SCAN": 0.04, "HSE06": 0.03}}, "−1": {"r²SCAN at the core": "4 P at 2.37–2.56 Å, 1.0 μB, but not stable while the clean core is neutral, so the core itself may hold these carriers", "r²SCAN in the perfect crystal": "not calculated"}, "−2": {"r²SCAN at the core": "4 P at 2.33–2.41 Å, 0.0 μB, but not stable while the clean core is neutral, so the core itself may hold these carriers", "r²SCAN in the perfect crystal": "leaves electrons in a band"}}, "charge_levels": {"about": "Transitions between the charges that count, in eV above the perfect crystal's valence edge, so with no shallow, hydrogen-like ones. HSE06 has only the charges that r²SCAN makes stable, or nearly so, in or near its gap, at the core or in the crystal. The core's are given only within the window in which the clean core stays neutral, as judged by the clean array's bands and by opening or forming a bond to trap two carriers, with like trials of one. Here it's narrowed by a deeper trap, which separate runs found by relaxing a guest's charged form without the guest.", "r²SCAN": {"crystal's_gap": 1.85, "in_the_perfect_crystal": "none found", "window": [0.22, 1.11], "at_the_core": "none found", "binding_eV_with_the_Fermi_level_at_the_window's_ends": [0.04, 0.04]}, "HSE06": {"crystal's_gap": 2.23, "in_the_perfect_crystal": "none found", "window": [0.28, 1.47], "at_the_core": "none found", "binding_eV_with_the_Fermi_level_at_the_window's_ends": [0.03, 0.03]}}, "by_place": {"about": "r²SCAN's binding at each unlike place that it relaxed, with the charge 0 there and in the perfect crystal.", "columns": ["x from the core's middle (Å)", "y", "the clean site's volume (% over the crystal's)", "nearest atoms", "binding (eV)"], "rows": [[2.3, -2.5, 10.5, "4 P at 2.37–2.55 Å", 0.04], [-1.4, -2.5, 8.9, "4 P at 2.38–2.49 Å", 0.04], [-3.3, 0.6, -1.4, "4 P at 2.31–2.44 Å", 0.03], [5.3, 0.6, -0.8, "4 P at 2.33–2.42 Å", 0.03], [-1.6, 3.9, -6.7, "4 P at 2.30–2.36 Å", 0.0], [-9.1, -8.9, 0.2, "4 P at 2.36–2.37 Å", 0.0, "between the dislocations"], [2.2, 0.9, 0.0, "3 P + 1 Ga at 2.32–2.45 Å", -0.2], [-0.2, 1.1, 18.7, "2 P + 1 Ga at 2.28–2.43 Å", -0.53]]}, "structures_in_r²SCAN": {"about": "Of the main states. Atoms are given in Å from the guest, with z along the line, and at the core y normal to {111}. The crystal's nearest neighbours are 2.36 Å apart. A Löwdin charge depends on its basis, and suits only a comparison of the two places.", "clean_core": {"period_ang": 3.86, "in_7.71_ang_of_line": {"rings_of_3_4_5_or_7_atoms": {"5": 2, "7": 6}, "atoms_without_their_four_usual_neighbours": {"Ga bonded to 1 Ga and 2 P": 2, "Ga bonded to 1 Ga and 3 P": 2}}, "shortest_and_longest_bonds_ang": {"Ga–P": [2.28, 2.56], "Ga–Ga": [2.41, 2.41]}, "least_and_greatest_bond_angle_deg": [93, 143]}, "at_the_core": {"ang_from_the_core's_middle": 3.4, "side": "away from the extra half-plane (stretched)", "clean_site's_Voronoi_volume_percent_over_the_crystal's": 10.5, "clean_site's_neighbours": {"P": 4}, "electron's_potential_energy_at_the_clean_site_over_the_far_atoms'_eV": -0.31, "nearest_atoms": "4 P at 2.37–2.55 Å", "ang_off_its_site": 0.02, "host_atoms_that_moved_over_0.3_bonds": 0, "Lowdin_charge_e": 0.42, "moment_added_to_the_cell_muB": 0.0, "atoms": ["Al 0.00 0.00 0.00", "P 1.10 -0.87 -1.91", "P 1.11 -0.87 1.93", "P 0.65 2.31 0.24", "P -2.44 -0.66 -0.30", "Ga -0.24 3.32 -1.65", "Ga 0.02 -0.01 -3.85", "Ga 0.02 -0.01 3.86", "Ga 0.95 -3.26 1.88", "Ga 3.45 -0.12 -1.86", "Ga 0.95 -3.26 -1.97", "Ga 3.46 -0.12 2.00", "Ga -0.24 3.32 2.21", "Ga -2.48 -3.13 -0.21", "Ga -3.78 -0.03 1.56"]}, "in_the_perfect_crystal": {"nearest_atoms": "4 P at 2.36 Å", "ang_off_its_site": 0.0, "host_atoms_that_moved_over_0.3_bonds": 0, "Lowdin_charge_e": 0.41, "moment_added_to_the_cell_muB": 0.0, "relaxation_volume_from_the_cell's_pressure_ang3": 0.7, "atoms": ["Al 0.00 0.00 0.00", "P 1.11 -0.79 -1.93", "P 0.00 2.36 0.00", "P -2.23 -0.79 0.00", "P 1.11 -0.79 1.93", "Ga 0.00 0.00 -3.86", "Ga 3.34 0.00 -1.93", "Ga 3.34 0.00 1.93", "Ga 0.00 0.00 3.86", "Ga 1.11 -3.15 -1.93", "Ga 1.11 -3.15 1.93", "Ga 2.23 3.15 0.00", "Ga -3.34 0.00 -1.93", "Ga -2.23 -3.15 0.00", "Ga -3.34 0.00 1.93", "Ga -1.11 3.15 -1.93", "Ga -1.11 3.15 1.93"]}}, "run_times": ["r²SCAN relaxation of the host alone in the dipole's cell, with a search for lower electronic states, in our DFT code (576 atoms): 45 s on one H100.", "a search of a defect's sites and shapes, with the learned potential PET-MAD, 2 runs (576 atoms): 191 to 274 s each on 16 vCPUs (AMD EPYC 9755, Intel Xeon).", "r²SCAN relaxation of the defect in the dipole's cell, with a search for lower electronic states, in our DFT code, 26 runs (576 atoms): 41 to 109 s each on one H100.", "relaxations with a learned potential, and not DFT, 7 runs (576 atoms): 4 to 12 s each on one shared H100.", "r²SCAN relaxation of the host after the guest has left, in the dipole's cell, with a search for lower electronic states, in our DFT code, 3 runs (576 atoms): 50 to 56 s each on one H100.", "HSE06 single point of the defect in the dipole's cell, with a search for lower electronic states, in our DFT code, 3 runs (576 atoms): 93 to 97 s each on one H100.", "HSE06 single point of the host alone in the dipole's cell, with a search for lower electronic states, in our DFT code (576 atoms): 85 s on one H100.", "r²SCAN relaxation of carriers that the clean core traps, in the dipole's cell, with a search for lower electronic states, in our DFT code, 6 runs (576 atoms): 64 to 160 s each on one H100.", "HSE06 single point of carriers that the clean core traps, in the dipole's cell, with a search for lower electronic states, in our DFT code, 2 runs (576 atoms): 90 to 91 s each on one H100.", "dielectric-dependent r²SCAN hybrid single point of the defect in the dipole's cell, with a search for lower electronic states, in our DFT code (576 atoms): 119 s on one H100.", "dielectric-dependent r²SCAN hybrid single point of the host alone in the dipole's cell, with a search for lower electronic states, in our DFT code (576 atoms): 116 s on one H100.", "r²SCAN relaxation of the host alone in the perfect supercell, with a search for lower electronic states, in our DFT code (576 atoms): 35 s on one H200.", "r²SCAN relaxation of the defect in the perfect supercell, with a search for lower electronic states, in our DFT code, 3 runs (576 atoms): 40 to 53 s each on one H100.", "HSE06 single point of the defect in the perfect supercell, with a search for lower electronic states, in our DFT code (576 atoms): 91 s on one H100.", "HSE06 single point of the host alone in the perfect supercell, with a search for lower electronic states, in our DFT code (576 atoms): 79 s on one H200.", "dielectric-dependent r²SCAN hybrid single point of the defect in the perfect supercell, with a search for lower electronic states, in our DFT code (576 atoms): 123 s on one H100.", "dielectric-dependent r²SCAN hybrid single point of the host alone in the perfect supercell, with a search for lower electronic states, in our DFT code (576 atoms): 112 s on one H200."]}